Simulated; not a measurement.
{"formula": "Yb5Ag3", "space_group": "I4/mcm", "property": "Bader charges", "method": {"name": "r²SCAN, with Bader's analysis of the density", "program": "our DFT code", "known_error": "In our tests on over 100 crystals, our DFT code's and VASP's mean charges of an element differed by 0.01 e in the median, and by about 0.3 e at most, in perchlorates, where our DFT code's match a calculation with all the electrons."}, "notes": ["Sites are numbered by element in the order of the structure's list, and are given only where an element's atoms differ by 0.05 e or more.", "A Bader charge is not an oxidation state: in a salt it's usually smaller, and in an alloy it also counts how the atoms share the space.", "Our own script averages the atoms' charges, and gives any maximum of the density on a bond between two like atoms of a non-metal or metalloid to those atoms.", "Electrons between the atoms, as in an electride, count as an atom's unless the density has a maximum there.", "The values leave out spin–orbit coupling.", "The remaining notes are on the crystal's structure and ground state.", "r²SCAN binds trivalent Yb too weakly, by about 0.6 eV for each Yb atom beyond its usual error, and divalent YbCl₂ by 0.4, in our tests against measurement. It also puts Yb's filled 4f levels too high, which narrows the gap of a compound of divalent Yb or closes it."], "caution": "The crystal's structure or ground state is in some doubt; see the notes after the results.", "structure": {"cell": {"a": 7.758, "c": 14.463}, "sites": [["Yb", "4c", 0, 0, 0], ["Yb", "16l", 0.167, 0.667, 0.1469], ["Ag", "4a", 0, 0, 0.25], ["Ag", "8h", 0.3718, 0.8718, 0]], "relaxed_in": "r²SCAN", "starting_structure": "a measured one from the Crystallography Open Database"}, "values": {"mean_charges_e": {"Yb": 1.04, "Ag": -1.73}, "charges_of_unlike_sites_e": {"Yb1": 1.09, "Yb2": 1.03, "Ag1": -2.0, "Ag2": -1.6}, "mean_basin_volumes_Å3": {"Yb": 22.3, "Ag": 35.4}}, "ground_state": {"method": "r²SCAN", "program": "our DFT code", "energy_above_hull_meV_per_atom": 3, "magnetic_order": "none"}, "notes_on_the_results": {"notes": ["The remaining notes are on the crystal's structure and ground state.", "Its volume ends 7% smaller than in the measured structure from which it began, which is beyond the usual error.", "Spin–orbit coupling takes the ground state's density of states at the Fermi level from 0.97 to 3.17 per eV per atom. So large a change may come from a sharp peak, and is then unreliable."]}, "run_times": {"this_property": ["Our DFT code, r²SCAN single point with Bader charges (16 atoms, 200 k-points): 77 s on 4 vCPUs (AMD EPYC)."]}}